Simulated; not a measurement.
{"formula": "Sr2BiGaO6", "space_group": "I4/m", "property": "large polarons", "method": {"name": "r²SCAN, by Fröhlich's model and Feynman's solution of it, from the band masses, the Born charges and the vibrations at Γ", "program": "dft", "known_error": "In our tests on six simple semiconductors and halides, the electrons' coupling lay within 20% of the value that follows from measurements in five (listed by Devreese, arXiv:cond-mat/0004497) and was half of it in CuCl (whose measured phonon we took from memory), and holes, edges of d or f bands and compounds of Pb, Bi or Po weren't tested."}, "notes": ["Spin–orbit coupling is left out. Where an edge is made of the levels of Bi, other than s levels, it can change that carrier's mass severalfold, and the other values change with the mass.", "Masses are in electron masses, at the polar phonons' energy from each band edge, and α is the Fröhlich coupling. The model leaves out short-range forces, which can trap a carrier whatever its α.", "Here k is in the reciprocal vectors of the cell that is given."], "caution": "Some of these results are doubtful; see the notes after them.", "structure": {"cell": {"a": 5.623, "c": 8.225}, "sites": [["Sr", "4d", 0, 0.5, 0.25], ["Bi", "2a", 0, 0, 0], ["Ga", "2b", 0, 0, 0.5], ["O", "4e", 0, 0, 0.2544], ["O", "8h", 0.2058, 0.3096, 0]], "relaxed_in": "r²SCAN", "starting_structure": "a calculated one from the Alexandria database"}, "values": {"electron_frohlich_coupling": null, "electron_polaron_binding_meV": null, "electron_polaron_mass_m_e": null, "hole_frohlich_coupling": null, "hole_polaron_binding_meV": null, "hole_polaron_mass_m_e": null, "mean_longitudinal_polar_phonon_meV": null}, "ground_state": {"method": "r²SCAN", "program": "dft", "energy_above_hull_meV_per_atom": 22, "magnetic_order": "none"}, "notes_on_the_results": {"notes": ["A vibration at Γ is imaginary, at 56i cm⁻¹, so the crystal would distort. That vibration's kinetic energy is 90% O and 10% Sr.", "ε∞ is 5.09. What follows is for the undistorted crystal, and leaves out any vibration that stays imaginary with the long wave's own field. By the others, 1/ε∞ − 1/ε₀, as a mean over directions, is 0.148. The longitudinal polar modes that screen most lie between 47 and 83 meV. Of all this, only ε∞ counts as a value.", "Electrons, at Γ: the conductivity mass is 0.34, and α uses ⟨√m⟩² = 0.34. Summed over the polar modes, α is 1.38, and with a mean phonon of 56 meV the length √(ħ/2mω) is 14.1 Å. The polaron is bound by 78.5 meV, and its mass is 0.44. None of these numbers for the electrons counts as a value, since the crystal would distort.", "Holes, at the zone-boundary point k = (0, 0, 1): the conductivity mass is 1.9, and α uses ⟨√m⟩² = 1.9. Summed over the polar modes, α is 3.25, and with a mean phonon of 56 meV the length √(ħ/2mω) is 6.0 Å. The polaron is bound by 190 meV, and its mass is 3.8. So heavy a carrier, with so short a length, may really be a small polaron, which this model doesn't describe. None of these numbers for the holes counts as a value, since the crystal would distort, and since in r²SCAN another valley at a point near k = (0.24, 0.24, 0), or a flat stretch of the band, lies within 0.05 eV of their edge, and the model leaves that out.", "With so narrow a calculated gap, ε∞ and a light band's mass can be far off, and the polarons' values with them.", "The remaining notes are on the crystal's structure and ground state.", "At its size, the gap in r²SCAN is typically 20 to 40% too narrow, by our tests, and can be under half the real one."]}, "run_times": {"this_property": ["r²SCAN DFPT Γ-point phonons, permittivity and Born charges with their ground state (10 atoms, 6×6×6 k-mesh, further k-points of its own for the field's response): 40 s on 16 vCPUs (AMD EPYC).", "r²SCAN single point with band energies, 4 runs (10 atoms, 6×6×6 k-mesh): from 7 s (bands at 15 k-points) to 11 s (bands at 49 k-points) on 4 vCPUs (AMD EPYC), summing to 38 s.", "Together these used 13 vCPU-minutes."]}}